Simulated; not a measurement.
{"formula": "Mg2InIrO6", "space_group": "R3", "property": "infrared spectrum", "method": {"name": "r²SCAN, from the harmonic vibrations at Γ and the Born charges, with those charges from Berry phases, and with the electronic permittivity in HSE06", "program": "dft", "known_error": "In our tests of r²SCAN on 200 measured infrared and Raman lines of 41 crystals, half of the frequencies were within 1.6% and nine in ten within 7%, soft ones worst, but no intensity was compared with a measurement; none of those tests was on a magnet."}, "notes": ["In our tests HSE06's electronic permittivity was 5% below the measured one in MnO, and 7 to 25% below PBEsol+U's in four oxides.", "By symmetry, the optical modes are 9A + 9E, seen in both Raman and infrared spectra.", "Only a few kinds of bond are examined in naming a mode's motion, so it may also stretch others.", "The magnetic order has less symmetry than the atoms, and the modes are averaged over its domains, so any splitting that it causes is left out.", "The lines are at their harmonic, transverse frequencies. Stability away from Γ wasn't calculated. Intensities are areas, averaged over directions and for a mole of the formula as it's written. A relative one has the largest as 100. Brackets give the direction of the field that is absorbed. Only the main shares of the kinetic energy are given.", "The values leave out spin–orbit coupling.", "The remaining notes are on the crystal's structure and ground state.", "The magnetic orders were compared without spin–orbit coupling, which is strong on Ir, and can change which is lowest.", "r²SCAN can choose the wrong magnetic order, or give one to a crystal that really has none."], "caution": "The crystal's structure or ground state is in some doubt; see the notes after the results.", "structure": {"cell": {"a": 5.22, "c": 14.03}, "sites": [["Mg", "3a", 0, 0, 0], ["Mg", "3a", 0, 0, 0.4927], ["In", "3a", 0, 0, 0.209], ["Ir", "3a", 0, 0, 0.6963], ["O", "9b", 0.0121, 0.7154, 0.6049], ["O", "9b", 0.0256, 0.3394, 0.7658]], "relaxed_in": "r²SCAN", "starting_structure": "a calculated one from the Alexandria database"}, "values": {"infrared_active_lines": 18, "strongest_line_cm-1": 497, "its_intensity_km_per_mol": 3065, "total_intensity_km_per_mol": 8698, "highest_polar_longitudinal_frequency_cm-1": 720, "lines": [{"frequency_cm-1": 161, "symmetry": "A (∥ c)", "relative_intensity": 4, "raman_active": true, "kinetic_energy": "In 62%, Ir 20%"}, {"frequency_cm-1": 190, "symmetry": "E (⊥ c)", "relative_intensity": 9, "raman_active": true, "kinetic_energy": "In 65%, Ir 24%"}, {"frequency_cm-1": 264, "symmetry": "A (∥ c)", "relative_intensity": 4, "raman_active": true, "kinetic_energy": "Mg 55%, O 22%, Ir 17%"}, {"frequency_cm-1": 265, "symmetry": "E (⊥ c)", "relative_intensity": 9, "raman_active": true, "kinetic_energy": "O 57%, Mg 40%", "motion": "stretches Mg–O"}, {"frequency_cm-1": 283, "symmetry": "E (⊥ c)", "relative_intensity": 3, "raman_active": true, "kinetic_energy": "O 58%, Mg 29%"}, {"frequency_cm-1": 297, "symmetry": "A (∥ c)", "relative_intensity": 25, "raman_active": true, "kinetic_energy": "Mg 71%, O 28%", "motion": "stretches Mg–O"}, {"frequency_cm-1": 309, "symmetry": "E (⊥ c)", "relative_intensity": 5, "raman_active": true, "kinetic_energy": "O 59%, Mg 33%"}, {"frequency_cm-1": 356, "symmetry": "A (∥ c)", "relative_intensity": 1, "raman_active": true, "kinetic_energy": "O 53%, Mg 34%", "motion": "stretches Mg–O"}, {"frequency_cm-1": 370, "symmetry": "E (⊥ c)", "relative_intensity": 6, "raman_active": true, "kinetic_energy": "O 47%, Mg 45%"}, {"frequency_cm-1": 412, "symmetry": "A (∥ c)", "relative_intensity": 0, "raman_active": true, "kinetic_energy": "O 91%"}, {"frequency_cm-1": 420, "symmetry": "E (⊥ c)", "relative_intensity": 28, "raman_active": true, "kinetic_energy": "O 73%, Mg 25%", "motion": "stretches Mg–O"}, {"frequency_cm-1": 441, "symmetry": "A (∥ c)", "relative_intensity": 6, "raman_active": true, "kinetic_energy": "O 90%", "motion": "stretches Mg–O"}, {"frequency_cm-1": 497, "symmetry": "E (⊥ c)", "relative_intensity": 100, "raman_active": true, "kinetic_energy": "O 83%", "motion": "stretches Mg–O"}, {"frequency_cm-1": 530, "symmetry": "A (∥ c)", "relative_intensity": 8, "raman_active": true, "kinetic_energy": "O 93%", "motion": "stretches Mg–O"}, {"frequency_cm-1": 567, "symmetry": "E (⊥ c)", "relative_intensity": 10, "raman_active": true, "kinetic_energy": "O 98%", "motion": "stretches Ir–O"}, {"frequency_cm-1": 578, "symmetry": "A (∥ c)", "relative_intensity": 41, "raman_active": true, "kinetic_energy": "O 93%", "motion": "stretches Ir–O"}, {"frequency_cm-1": 618, "symmetry": "E (⊥ c)", "relative_intensity": 24, "raman_active": true, "kinetic_energy": "O 95%", "motion": "stretches Ir–O"}, {"frequency_cm-1": 707, "symmetry": "A (∥ c)", "relative_intensity": 0, "raman_active": true, "kinetic_energy": "O 100%", "motion": "stretches Ir–O"}]}, "ground_state": {"method": "r²SCAN", "program": "dft", "energy_above_hull_meV_per_atom": 74, "magnetic_order": "antiferromagnetic"}, "notes_on_the_results": {"notes": ["The Born charges, as means over directions and each element's atoms, are 2.16 for Mg, 4.04 for In, 5.01 for Ir and −2.23 for O. A line's dipole needn't follow from the mean Born charges, since their principal values run from 1.25 to 2.72 for Mg and from −3.85 to −1.30 for O.", "The remaining notes are on the crystal's structure and ground state.", "In its magnetic order, a distortion strains the crystal by up to 0.8% and shifts atoms by up to 0.05 Å, which is averaged out in the structure that is given.", "Without a U, the gap in r²SCAN of a compound with moments on an open d shell can be several times too narrow.", "By the formula's charges, its Ir has four 5d electrons, and in an octahedron spin–orbit coupling usually leaves such an ion with no moment (J = 0). So the real crystal may well have no moments on Ir, and no order of them. In our tests K₂OsBr₆ and Ba₂YIrO₆ kept their moments even with the coupling, though both are really non-magnetic (Warzanowski et al., doi:10.1103/PhysRevB.108.125120, 2023; and Hammerath et al., arXiv:1707.06027, 2017)."]}, "run_times": {"this_property": ["r²SCAN finite-difference Γ-point phonons with their ground state (20 atoms, 168 k-points, spin-polarised): 30 min on 16 vCPUs (Intel Xeon).", "r²SCAN single point with Berry-phase polarisation, 61 runs (20 atoms, 196 k-points, spin-polarised): 39 to 96 s each on 16 vCPUs (Intel Xeon), summing to 62 min.", "HSE06 single point (20 atoms, 40 k-points, spin-polarised): 1.9 min on 16 vCPUs (Intel Xeon).", "HSE06 DFPT permittivity and Born charges with their ground state (20 atoms, 40 k-points, further k-points of its own for the field's response, spin-polarised): 31 min on 32 vCPUs (Intel Xeon).", "Together these used 42 vCPU-hours."]}}